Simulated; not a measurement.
{"formula": "Cu2GaAlSe4", "space_group": "I-42m", "property": "point defect", "of": {"defect": "Ga on Al's site"}, "method": {"name": "r²SCAN supercell at one k-point, searched from several starting structures in PBEsol, corrected for its size, and set against HSE06's band edges", "program": "VASP 6.6.1, with our DFT code for the band edges and the permittivity, and pydefect 0.10.1 for the correction"}, "notes": ["Charges from +2 to −2 were calculated, in a supercell of 48 atoms whose images lie 10.4 Å apart. There, at one mean-value k-point, away from Γ, VASP relaxed 14 defect structures with PBEsol, and then, with r²SCAN, the best at each charge that the defect held. A relaxation stops, often at its first step in the second functional, once it is predicted to gain under 4 meV more in the first or 8 meV in the second, and that gain is counted. One that runs out of steps may have up to 50 meV left. The size correction (after Kumagai and Oba) uses a static permittivity of 9.9 to 10.7 by axis.", "An electron that might trap itself beside it wasn't sought. Only the nearest neighbours are listed, so longer bonds may be left out.", "The remaining notes are on the crystal's structure and ground state.", "r²SCAN puts Cu's and Ag's filled d levels too high, so such a compound's gap is typically 0.6 to 1.1 eV too narrow, and can close."], "structure": {"cell": {"a": 5.542, "c": 11.294}, "sites": [["Cu", "4d", 0, 0.5, 0.25], ["Ga", "2a", 0, 0, 0], ["Al", "2b", 0, 0, 0.5], ["Se", "8i", 0.2481, 0.2481, 0.3728]], "relaxed_in": "r²SCAN", "starting_structure": "a calculated one from the Alexandria database"}, "values": {"host_band_gap_eV": 1.37, "stable_charges": [0], "transition_levels": [], "formation_energy_with_fermi_level_at_valence_band_top_eV": {"0": -0.01}, "formation_energy_with_fermi_level_in_mid_gap_eV": -0.01, "growth_for_these_energies": {"favours_the_defect": "most", "chemical_potentials_from_elements_at_0_K_eV": {"Ga": -0.56, "Al": -1.27}, "in_equilibrium_with": ["the phases into which the crystal would decompose, in its place", "solid CuAlSe₂ from the Materials Project", "solid CuGaSe₂ from the Materials Project"]}}, "ground_state": {"method": "r²SCAN", "program": "our DFT code", "energy_above_hull_meV_per_atom": 13, "magnetic_order": "none"}, "notes_on_the_results": {"notes": ["Aligned by the mean electrostatic potential, HSE06's valence-band top lies 0.63 eV below r²SCAN's, and its conduction-band bottom 0.12 eV above r²SCAN's, whose gap is 0.62 eV with the supercell's settings. Unless it is said below, a deep level stays put while those edges move, so its depth changes by that edge's shift.", "The defect is neutral at every Fermi level, with no level in the gap.", "At a charge of 0, it has 4 Se at 2.44 Å, where Al had 4 Se at 2.42 Å.", "These energies put the crystal 13 meV per atom above its competing phases of other formulas, which is within the functional's error, so it is taken as level with them, which narrows the chemical potentials' range or fixes them.", "When neutral it costs about nothing, so it mixes freely with the host.", "The remaining notes are on the crystal's structure and ground state.", "Another structure of this formula, one from the Materials Project in space group I-4, lies 12 meV per atom below the crystal."], "on_the_method": {"known_error": "This sort of defect wasn't checked systematically, but donors' levels deeper than 0.1 eV were 0.4 eV from measured ones on average, and anion vacancies' 0.6 eV; formation energies were 0.5 eV off for Schottky and Frenkel pairs, nearly all in halides, and a like calculation of neutral oxygen vacancies was 0.8 eV off."}}, "run_times": {"this_property": ["Our DFT code, r²SCAN single point (8 atoms, 75 k-points): 7 s on 4 vCPUs (AMD EPYC).", "Our DFT code, HSE06 single point with band energies (8 atoms, 5×5×5 k-mesh, bands at 1 k-point): 75 s on 16 vCPUs (AMD EPYC).", "Our DFT code, r²SCAN single point with band energies (8 atoms, 147 k-points, bands at 4 k-points): 8 s on 4 vCPUs (AMD EPYC).", "Our DFT code, r²SCAN DFPT Γ-point phonons, permittivity and Born charges with their ground state (8 atoms, 245 k-points, further k-points of its own for the field's response): 2.5 min on 16 vCPUs (Intel Xeon).", "pydefect, finite-size charge corrections, 11 runs: 2 to 3 s each on 4 vCPUs (AMD EPYC), summing to 23 s.", "Its runs, timed or not, include those on the perfect crystal, and any on an element, but not those behind its hull of competing phases."]}}